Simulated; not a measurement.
{"series": "Wet etching by water, with 3 further water molecules: SiF₃ bound to a bridging C", "what_changes": "the group that leaves", "about": "These values are gathered from the members' own records, and the series may have further members that aren't given here. A pair of members is compared in the methods that have both. The methods disagree on it if two put it in opposite orders, each by more than any stated margin, and it's otherwise too close to tell if one is within that margin. Signs are counted likewise. A percentage is null where the mean size is within the margin. Agreement between methods doesn't show that they're right.", "quantities": [{"quantity": "the free-energy barrier at 25 °C, in kJ/mol, as the largest rise from the separate reactants, their complex or an intermediate", "methods_and_checks": ["Each cluster is a free molecule, whose name gives the bond that breaks after a dash, or as atoms 1 and 2 of its SMILES, and one step's rate isn't a film's etch rate. The functionals' values are def2-TZVPD single points by PySCF 2.15.1, in SMD water unless another continuum is named, on B3LYP-D4's structures, which a learned potential proposed, and with B3LYP-D4's vibrations. Any CCSD(T) is Psi4 1.11's DLPNO, with MP2's correction to the basis limit and ωB97M-V's solvation. The separate reactants are the cluster alone, and the etchant with its waters, each at 1 mol/L but for water, which is pure. Every method's barrier is along the path whose top is the lowest found by ωB97M-V, though it may start from a minimum beside that path, and every method's highest free energy is on that same path, which needn't be the lowest by the other methods. These calculations missed their check against measurements. ωB97M-V's barriers are 13 kJ/mol (17%) off on average for molecules in water, and order 49 of 53 clearly different pairs rightly, but its differences are about as far off as the measured ones are large. Against films' etch rates it's 27 kJ/mol (30%) off for Si, Ge and their compounds, and 44 (54%) too low for metals' oxides. It orders only 24 of 35 clear pairs of films rightly, and wrongly makes nitride faster than silica in dilute HF, and Ge slower than Si in H₂O₂."], "members": [{"member": "SiF₃–CH₃", "note": "Associative.", "ωB97M-V": 152.8, "PBE0-D3(BJ)": 147.9, "r²SCAN-D4": 134.0, "LC-ωPBE-D3(BJ)": 149.2, "CCSD(T)": 166.3, "ωB97M-V in C-PCM": 161.5}, {"member": "SiF₃–CH₂CH₂SiH₃", "note": "Associative.", "ωB97M-V": 148.3, "PBE0-D3(BJ)": 141.8, "r²SCAN-D4": 127.0, "LC-ωPBE-D3(BJ)": 143.9, "ωB97M-V in C-PCM": 155.0}, {"member": "SiF₃–CH₂SiH₃", "note": "Associative.", "ωB97M-V": 150.2, "PBE0-D3(BJ)": 146.0, "r²SCAN-D4": 131.9, "LC-ωPBE-D3(BJ)": 147.8, "CCSD(T)": 164.6, "ωB97M-V in C-PCM": 157.9}, {"member": "SiF₃–CH₂Si(OH)₃", "note": "Associative.", "ωB97M-V": 154.6, "PBE0-D3(BJ)": 152.4, "r²SCAN-D4": 134.3, "LC-ωPBE-D3(BJ)": 154.4, "ωB97M-V in C-PCM": 164.4}, {"member": "SiF₃–CH(SiH₃)₂", "note": "Associative. Its record lists a doubt.", "ωB97M-V": 143.6, "PBE0-D3(BJ)": 142.5, "r²SCAN-D4": 127.5, "LC-ωPBE-D3(BJ)": 144.2, "ωB97M-V in C-PCM": 154.0}], "agreement": {"margin": 4.0, "all methods": {"on_each_member's_sign": {"agree": 5, "disagree": 0}, "on_each_pair's_order": {"agree": 4, "disagree": 0, "too_close_to_tell": 6}}, "PBE0-D3(BJ) against ωB97M-V": {"on_each_member's_sign": {"agree": 5, "disagree": 0}, "on_each_pair's_order": {"agree": 5, "disagree": 0, "too_close_to_tell": 5}, "mean_difference": -3.78, "mean_absolute_difference_as_percent_of_the_mean_size": 2.5, "mean_absolute_difference_in_changes_between_members_as_percent_of_their_mean_size": 50.9}, "r²SCAN-D4 against ωB97M-V": {"on_each_member's_sign": {"agree": 5, "disagree": 0}, "on_each_pair's_order": {"agree": 5, "disagree": 0, "too_close_to_tell": 5}, "mean_difference": -19.0, "mean_absolute_difference_as_percent_of_the_mean_size": 12.6, "mean_absolute_difference_in_changes_between_members_as_percent_of_their_mean_size": 46.8}, "LC-ωPBE-D3(BJ) against ωB97M-V": {"on_each_member's_sign": {"agree": 5, "disagree": 0}, "on_each_pair's_order": {"agree": 5, "disagree": 0, "too_close_to_tell": 5}, "mean_difference": -2.0, "mean_absolute_difference_as_percent_of_the_mean_size": 1.5, "mean_absolute_difference_in_changes_between_members_as_percent_of_their_mean_size": 50.6}, "ωB97M-V in C-PCM against ωB97M-V": {"on_each_member's_sign": {"agree": 5, "disagree": 0}, "on_each_pair's_order": {"agree": 5, "disagree": 0, "too_close_to_tell": 5}, "mean_difference": 8.66, "mean_absolute_difference_as_percent_of_the_mean_size": 5.8, "mean_absolute_difference_in_changes_between_members_as_percent_of_their_mean_size": 35.8}, "CCSD(T) against ωB97M-V": {"on_each_member's_sign": {"agree": 2, "disagree": 0}, "on_each_pair's_order": {"agree": 0, "disagree": 0, "too_close_to_tell": 1}, "mean_difference": 14.0, "mean_absolute_difference_as_percent_of_the_mean_size": 9.2, "mean_absolute_difference_in_changes_between_members_as_percent_of_their_mean_size": null}}}, {"quantity": "the path's highest free energy above the separate reactants at 25 °C, in kJ/mol", "methods_and_checks": ["Each cluster is a free molecule, whose name gives the bond that breaks after a dash, or as atoms 1 and 2 of its SMILES, and one step's rate isn't a film's etch rate. The functionals' values are def2-TZVPD single points by PySCF 2.15.1, in SMD water unless another continuum is named, on B3LYP-D4's structures, which a learned potential proposed, and with B3LYP-D4's vibrations. Any CCSD(T) is Psi4 1.11's DLPNO, with MP2's correction to the basis limit and ωB97M-V's solvation. The separate reactants are the cluster alone, and the etchant with its waters, each at 1 mol/L but for water, which is pure. Every method's barrier is along the path whose top is the lowest found by ωB97M-V, though it may start from a minimum beside that path, and every method's highest free energy is on that same path, which needn't be the lowest by the other methods. These calculations missed their check against measurements. ωB97M-V's barriers are 13 kJ/mol (17%) off on average for molecules in water, and order 49 of 53 clearly different pairs rightly, but its differences are about as far off as the measured ones are large. Against films' etch rates it's 27 kJ/mol (30%) off for Si, Ge and their compounds, and 44 (54%) too low for metals' oxides. It orders only 24 of 35 clear pairs of films rightly, and wrongly makes nitride faster than silica in dilute HF, and Ge slower than Si in H₂O₂."], "members": [{"member": "SiF₃–CH₃", "ωB97M-V": 152.8, "PBE0-D3(BJ)": 147.9, "r²SCAN-D4": 134.0, "LC-ωPBE-D3(BJ)": 149.2, "CCSD(T)": 166.3, "ωB97M-V in C-PCM": 161.5}, {"member": "SiF₃–CH₂CH₂SiH₃", "ωB97M-V": 148.3, "PBE0-D3(BJ)": 141.8, "r²SCAN-D4": 127.0, "LC-ωPBE-D3(BJ)": 143.9, "ωB97M-V in C-PCM": 155.0}, {"member": "SiF₃–CH₂SiH₃", "ωB97M-V": 150.2, "PBE0-D3(BJ)": 146.0, "r²SCAN-D4": 131.9, "LC-ωPBE-D3(BJ)": 147.8, "CCSD(T)": 164.6, "ωB97M-V in C-PCM": 157.9}, {"member": "SiF₃–CH₂Si(OH)₃", "ωB97M-V": 154.6, "PBE0-D3(BJ)": 152.4, "r²SCAN-D4": 134.3, "LC-ωPBE-D3(BJ)": 154.4, "ωB97M-V in C-PCM": 164.4}, {"member": "SiF₃–CH(SiH₃)₂", "ωB97M-V": 143.6, "PBE0-D3(BJ)": 142.5, "r²SCAN-D4": 127.5, "LC-ωPBE-D3(BJ)": 144.2, "ωB97M-V in C-PCM": 154.0}], "agreement": {"margin": 4.0, "all methods": {"on_each_member's_sign": {"agree": 5, "disagree": 0}, "on_each_pair's_order": {"agree": 4, "disagree": 0, "too_close_to_tell": 6}}, "PBE0-D3(BJ) against ωB97M-V": {"on_each_member's_sign": {"agree": 5, "disagree": 0}, "on_each_pair's_order": {"agree": 5, "disagree": 0, "too_close_to_tell": 5}, "mean_difference": -3.78, "mean_absolute_difference_as_percent_of_the_mean_size": 2.5, "mean_absolute_difference_in_changes_between_members_as_percent_of_their_mean_size": 50.9}, "r²SCAN-D4 against ωB97M-V": {"on_each_member's_sign": {"agree": 5, "disagree": 0}, "on_each_pair's_order": {"agree": 5, "disagree": 0, "too_close_to_tell": 5}, "mean_difference": -19.0, "mean_absolute_difference_as_percent_of_the_mean_size": 12.6, "mean_absolute_difference_in_changes_between_members_as_percent_of_their_mean_size": 46.8}, "LC-ωPBE-D3(BJ) against ωB97M-V": {"on_each_member's_sign": {"agree": 5, "disagree": 0}, "on_each_pair's_order": {"agree": 5, "disagree": 0, "too_close_to_tell": 5}, "mean_difference": -2.0, "mean_absolute_difference_as_percent_of_the_mean_size": 1.5, "mean_absolute_difference_in_changes_between_members_as_percent_of_their_mean_size": 50.6}, "ωB97M-V in C-PCM against ωB97M-V": {"on_each_member's_sign": {"agree": 5, "disagree": 0}, "on_each_pair's_order": {"agree": 5, "disagree": 0, "too_close_to_tell": 5}, "mean_difference": 8.66, "mean_absolute_difference_as_percent_of_the_mean_size": 5.8, "mean_absolute_difference_in_changes_between_members_as_percent_of_their_mean_size": 35.8}, "CCSD(T) against ωB97M-V": {"on_each_member's_sign": {"agree": 2, "disagree": 0}, "on_each_pair's_order": {"agree": 0, "disagree": 0, "too_close_to_tell": 1}, "mean_difference": 14.0, "mean_absolute_difference_as_percent_of_the_mean_size": 9.2, "mean_absolute_difference_in_changes_between_members_as_percent_of_their_mean_size": null}}}, {"quantity": "the free energy of the whole reaction with the neutral reagent, between separate molecules with no explicit water at 25 °C, in kJ/mol", "methods_and_checks": ["Each cluster is a free molecule, whose name gives the bond that breaks after a dash, or as atoms 1 and 2 of its SMILES, and one step's rate isn't a film's etch rate. The functionals' values are def2-TZVPD single points by PySCF 2.15.1, in SMD water unless another continuum is named, on B3LYP-D4's structures, which a learned potential proposed, and with B3LYP-D4's vibrations. Any CCSD(T) is Psi4 1.11's DLPNO, with MP2's correction to the basis limit and ωB97M-V's solvation. The separate reactants are the cluster alone, and the etchant with its waters, each at 1 mol/L but for water, which is pure.", "Against eight measured equilibria, ωB97M-V's net reactions are 28 kJ/mol (109%) too favourable for the four in which HF replaces a borate's OH, and 6 (47%) off on average for the rest."], "members": [{"member": "SiF₃–CH₃", "ωB97M-V": -81.3, "PBE0-D3(BJ)": -76.2, "r²SCAN-D4": -86.6, "LC-ωPBE-D3(BJ)": -76.2, "CCSD(T)": -84.9, "ωB97M-V in C-PCM": -90.8}, {"member": "SiF₃–CH₂CH₂SiH₃", "ωB97M-V": -92.7, "PBE0-D3(BJ)": -87.3, "r²SCAN-D4": -98.2, "LC-ωPBE-D3(BJ)": -86.6, "CCSD(T)": -96.0, "ωB97M-V in C-PCM": -100.1}, {"member": "SiF₃–CH₂SiH₃", "ωB97M-V": -81.6, "PBE0-D3(BJ)": -76.3, "r²SCAN-D4": -86.6, "LC-ωPBE-D3(BJ)": -75.0, "CCSD(T)": -84.2, "ωB97M-V in C-PCM": -88.9}, {"member": "SiF₃–CH₂Si(OH)₃", "ωB97M-V": -83.7, "PBE0-D3(BJ)": -78.6, "r²SCAN-D4": -87.8, "LC-ωPBE-D3(BJ)": -77.4, "CCSD(T)": -87.0, "ωB97M-V in C-PCM": -90.2}, {"member": "SiF₃–CH(SiH₃)₂", "ωB97M-V": -83.0, "PBE0-D3(BJ)": -77.7, "r²SCAN-D4": -87.9, "LC-ωPBE-D3(BJ)": -75.1, "CCSD(T)": -85.4, "ωB97M-V in C-PCM": -87.7}], "agreement": {"margin": 4.0, "all methods": {"on_each_member's_sign": {"agree": 5, "disagree": 0}, "on_each_pair's_order": {"agree": 4, "disagree": 0, "too_close_to_tell": 6}}, "PBE0-D3(BJ) against ωB97M-V": {"on_each_member's_sign": {"agree": 5, "disagree": 0}, "on_each_pair's_order": {"agree": 4, "disagree": 0, "too_close_to_tell": 6}, "mean_difference": 5.24, "mean_absolute_difference_as_percent_of_the_mean_size": 6.2, "mean_absolute_difference_in_changes_between_members_as_percent_of_their_mean_size": 3.2}, "r²SCAN-D4 against ωB97M-V": {"on_each_member's_sign": {"agree": 5, "disagree": 0}, "on_each_pair's_order": {"agree": 4, "disagree": 0, "too_close_to_tell": 6}, "mean_difference": -4.96, "mean_absolute_difference_as_percent_of_the_mean_size": 5.9, "mean_absolute_difference_in_changes_between_members_as_percent_of_their_mean_size": 12.9}, "LC-ωPBE-D3(BJ) against ωB97M-V": {"on_each_member's_sign": {"agree": 5, "disagree": 0}, "on_each_pair's_order": {"agree": 4, "disagree": 0, "too_close_to_tell": 6}, "mean_difference": 6.4, "mean_absolute_difference_as_percent_of_the_mean_size": 7.6, "mean_absolute_difference_in_changes_between_members_as_percent_of_their_mean_size": 24.5}, "CCSD(T) against ωB97M-V": {"on_each_member's_sign": {"agree": 5, "disagree": 0}, "on_each_pair's_order": {"agree": 4, "disagree": 0, "too_close_to_tell": 6}, "mean_difference": -3.04, "mean_absolute_difference_as_percent_of_the_mean_size": 3.6, "mean_absolute_difference_in_changes_between_members_as_percent_of_their_mean_size": 12.4}, "ωB97M-V in C-PCM against ωB97M-V": {"on_each_member's_sign": {"agree": 5, "disagree": 0}, "on_each_pair's_order": {"agree": 4, "disagree": 0, "too_close_to_tell": 6}, "mean_difference": -7.08, "mean_absolute_difference_as_percent_of_the_mean_size": 8.4, "mean_absolute_difference_in_changes_between_members_as_percent_of_their_mean_size": 42.2}}}]}